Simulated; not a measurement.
{"material": "R-3m PtCoO₂(01-12) on P6₃/mmc Cr₂AlC(10-10)", "family": "joints between two conductors", "design": {"substrate": "Cr2AlC", "film": "PtCoO2", "fit": 1}, "method": "One abrupt interface between two stoichiometric slabs in vacuum, at 0 K, with the film strained to the substrate. Indices are on the axes of each space group's standard setting. Each crystal was relaxed beforehand in r²SCAN+rVV10 in VASP. The learned potential PET-MAD ranked its faces and endings, and with D3 chose the arrangement, and but for magnetic metals and some other magnets set the film's thinning and inner displacements and each slab's far face, which DFT holds as they are. r²SCAN+rVV10 in our DFT code (PAW, 480 eV, dipole correction) relaxed up to 6 Å on each side of the interface, and the same atoms of each slab alone, for up to three pairs of endings. The values are those of the pair with the highest work of separation less the cost of its two cuts, which is the potential's less what the bare slabs gain in DFT.", "check_against_measurements": {"summary": "The works were compared with published values for 30 pairs. The 6 pairs of solid elements, whose values rest on estimated surface energies, were 0.27 J/m² off (root mean square), but the 24 of a metal on a carbide, nitride or boride, mostly measured as liquid drops and then raised by 28% (the median by which the solid metals' calculated surface energies exceed their liquids' measured surface tensions), were 1.3 J/m² too high on average, and their differences hardly beat predicting none (1.15 against 1.26 J/m²). The work functions of 41 faces, nearly all of elements, were 0.31 eV off, and 0.11 eV too low on average. Works between other compounds, and the distance, are unchecked. About a fifth of the library was added after this comparison: most of its magnets, ordered alloys and semimetals, every crystal of over 24 atoms, and those with Pr, Nd or a noble gas.", "properties": {"work of separation": {"bar": "missed, with an error in a change of 1.18 J/m², against a bar of 0.45 and 1.44 for predicting no change", "least_change_taken_as_resolved": "1.45 J/m²"}, "contact potential": {"bar": "missed, with an error in a change of 0.41 eV, against a bar of 0.30 and 0.82 for predicting no change", "least_change_taken_as_resolved": "0.45 eV"}}}, "warnings": ["Cr₂AlC is taken to have no magnetic order, and so has no spin here, whether or not r²SCAN would give it a moment.", "Nothing tests how far the two crystals would react in time, or whether this interface could be grown. Other faces, endings or oxygen contents can give very different values."], "substrate": {"formula": "Cr2AlC", "space_group": "P6_3/mmc", "lattice_lengths_A": [2.824, 2.824, 12.603], "face": "(10-10)", "cells_in_the_ending": 1, "outer_planes_before_relaxing": "Al, Cr₂ at 0.8 Å, C₂ at 1.6 Å, Cr₂Al at 2.4 Å", "on_the_relaxed_bare_face": "each element's outermost atom lies at a depth of 0.0 Å for Al, 1.0 Å for Cr and 1.4 Å for C", "bare_work_function_eV": 4.44}, "film": {"formula": "PtCoO2", "space_group": "R-3m", "lattice_lengths_A": [2.815, 2.815, 17.819], "face": "(01-12)", "cells_in_the_ending": 1, "outer_planes_before_relaxing": "O, PtCo at 0.5 Å, O at 1.1 Å, O at 2.4 Å", "on_the_relaxed_bare_face": "each element's outermost atom lies at a depth of 0.0 Å for O, 0.5 Å for Co and 0.5 Å for Pt", "note": "The lattice lengths are the unstrained crystal's, and the bare levels the strained film's.", "bare_work_function_eV": 5.0}, "fit": "2 cells of PtCoO₂(01-12) on 1 of Cr₂AlC(10-10), with [2-1-10] along [1-210], in 35.6 Å² and 80 atoms; the film is strained by +2.3% and +0.3% in the plane and −0.9% along its normal", "values": {"work_of_separation_J_per_m2": 2.49, "shortest_distance_across_A": 1.91, "contact_potential_eV": 0.56}, "standard_errors": {}, "definitions": {"work_of_separation_J_per_m2": "The energy to part the interface into two relaxed slabs, with the film still strained.", "shortest_distance_across_A": "The shortest distance between an atom of the substrate and one of the film.", "contact_potential_eV": "The film's work function less the substrate's, on the bare faces that join."}, "search": ["the learned potential PET-MAD, with D3's dispersion, relaxed 32 placings, and has a work of separation of 2.60 J/m² for this one", "Cr₂AlC ends, before relaxing and in one cell of its face, in Al, Cr₂ at 0.8 Å, C₂ at 1.6 Å, Cr₂Al at 2.4 Å", "PtCoO₂ ends, before relaxing and in one cell of its face, in O, PtCo at 0.5 Å, O at 1.1 Å, O at 2.4 Å"], "other_endings": [], "bonding": "shortest distance across 1.91 Å (O–Cr, the film's atom first); contacts within 1.17 times their covalent radii and 0.7 Å of both atoms' shortest: O–Cr 5.6 per nm² at 1.91–1.98 Å, Co–Al 2.8 per nm² at 2.54 Å, Pt–Al 5.6 per nm² at 2.56 Å, Pt–Cr 2.8 per nm² at 2.63 Å", "structure": {"cell_A": [[2.824, 0.0, 0.0], [0.0, 12.603, 0.0], [0.0, 0.0, 38.4]], "symbols": "Al Cr Cr C C Cr Cr Al Cr Cr Al C C Cr Cr Al Cr Cr Al C C Cr Cr Al Cr Cr Al C C Cr Cr Al Cr Cr Al C C Cr Cr Al O Co Pt O O Co Pt O O Co Pt O O Co Pt O O Co Pt O O Co Pt O O Co Pt O O Co Pt O O Co Pt O O Co Pt O", "substrate_atoms": 40, "positions_from_the_learned_potential_A": [[0.0, 9.45, 7.24], [1.41, 7.42, 8.13], [1.41, 11.49, 8.13], [2.82, 0.09, 8.58], [0.0, 6.22, 8.58], [1.41, 5.28, 9.53], [1.41, 1.02, 9.53], [1.41, 9.45, 9.6], [0.0, 7.34, 10.32], [0.0, 11.56, 10.32], [2.82, 3.15, 10.19], [1.41, 0.04, 11.13], [1.41, 6.26, 11.13], [0.0, 5.21, 11.95], [0.0, 1.1, 11.96], [2.82, 9.45, 11.97], [1.41, 7.36, 12.75], [1.41, 11.54, 12.75], [1.41, 3.15, 12.73], [0.0, 0.0, 13.55], [0.0, 6.3, 13.55], [1.41, 5.23, 14.37], [1.41, 1.07, 14.37], [1.41, 9.45, 14.39], [0.0, 7.39, 15.15], [0.0, 11.52, 15.16], [2.82, 3.15, 15.15], [1.41, 12.59, 15.98], [1.41, 6.32, 15.97], [0.0, 5.27, 16.83], [2.82, 1.03, 16.85], [2.82, 9.46, 16.87], [1.41, 7.38, 17.51], [1.41, 11.55, 17.55], [1.41, 3.15, 17.52], [2.82, 12.43, 18.47], [2.82, 6.48, 18.46], [1.41, 5.38, 19.14], [1.41, 0.92, 19.2], [0.0, 3.16, 19.78], [1.41, 11.52, 31.16], [2.82, 10.41, 30.69], [1.41, 0.82, 30.65], [1.41, 9.13, 30.29], [2.82, 10.76, 28.89], [1.41, 9.59, 28.42], [2.82, 0.14, 28.37], [2.82, 8.41, 27.91], [1.41, 10.07, 26.59], [2.82, 8.89, 26.1], [1.41, 12.04, 26.09], [1.41, 7.72, 25.58], [2.82, 9.36, 24.26], [1.41, 8.19, 23.73], [2.82, 11.34, 23.79], [2.82, 0.7, 23.31], [1.41, 8.68, 21.86], [2.82, 1.19, 21.39], [1.41, 10.66, 21.42], [1.41, 0.03, 20.9], [1.41, 5.21, 31.16], [2.82, 4.11, 30.69], [1.41, 7.12, 30.65], [1.41, 2.83, 30.29], [2.82, 4.46, 28.89], [1.41, 3.28, 28.42], [2.82, 6.44, 28.37], [2.82, 2.11, 27.91], [1.41, 3.77, 26.59], [2.82, 2.59, 26.1], [1.41, 5.74, 26.09], [1.41, 1.41, 25.61], [2.82, 3.07, 24.28], [1.41, 1.87, 23.79], [2.82, 5.05, 23.81], [2.82, 7.01, 23.24], [1.41, 2.35, 21.98], [2.82, 7.47, 21.4], [1.41, 4.37, 21.54], [1.41, 6.3, 20.89]], "relaxed_positions_A": [[0.0, 9.45, 7.24], [1.41, 7.42, 8.13], [1.41, 11.49, 8.13], [2.82, 0.09, 8.58], [0.0, 6.22, 8.58], [1.41, 5.28, 9.53], [1.41, 1.02, 9.53], [1.41, 9.45, 9.6], [0.0, 7.34, 10.32], [0.0, 11.56, 10.32], [2.82, 3.15, 10.19], [1.41, 0.04, 11.13], [1.41, 6.26, 11.13], [0.0, 5.21, 11.95], [0.0, 1.1, 11.96], [2.82, 9.45, 11.97], [1.41, 7.36, 12.75], [1.41, 11.54, 12.75], [1.41, 3.15, 12.73], [0.0, 0.0, 13.55], [0.0, 6.3, 13.55], [1.41, 5.24, 14.38], [1.41, 1.06, 14.38], [1.41, 9.45, 14.41], [0.0, 7.38, 15.15], [0.0, 11.53, 15.15], [2.82, 3.15, 15.18], [1.41, 12.58, 16.0], [1.41, 6.32, 16.0], [0.0, 5.26, 16.85], [2.82, 1.04, 16.85], [2.82, 9.46, 16.91], [1.41, 7.38, 17.54], [1.41, 11.54, 17.56], [1.41, 3.14, 17.57], [2.82, 12.45, 18.5], [2.82, 6.47, 18.5], [1.41, 5.39, 19.17], [1.41, 0.92, 19.21], [-0.0, 3.17, 19.84], [1.41, 11.5, 31.18], [2.82, 10.39, 30.72], [1.41, 0.8, 30.67], [1.41, 9.11, 30.31], [2.82, 10.74, 28.91], [1.41, 9.57, 28.45], [2.82, 0.12, 28.4], [2.82, 8.4, 27.94], [1.41, 10.05, 26.61], [2.82, 8.87, 26.12], [1.41, 12.02, 26.12], [1.41, 7.69, 25.6], [2.82, 9.36, 24.28], [1.41, 8.19, 23.75], [2.82, 11.33, 23.82], [2.82, 0.67, 23.33], [1.41, 8.68, 21.89], [2.82, 1.19, 21.42], [1.41, 10.67, 21.46], [1.41, 0.04, 20.91], [1.41, 5.19, 31.18], [2.82, 4.09, 30.72], [1.41, 7.1, 30.67], [1.41, 2.81, 30.31], [2.82, 4.44, 28.91], [1.41, 3.26, 28.45], [2.82, 6.42, 28.4], [2.82, 2.09, 27.94], [1.41, 3.75, 26.61], [2.82, 2.57, 26.12], [1.41, 5.72, 26.12], [1.41, 1.38, 25.64], [2.82, 3.05, 24.31], [1.41, 1.85, 23.82], [2.82, 5.05, 23.85], [2.82, 7.01, 23.27], [1.41, 2.35, 22.03], [2.82, 7.47, 21.4], [1.41, 4.38, 21.6], [1.41, 6.29, 20.93]], "largest_force_eV_per_A": 0.035}, "run_times": ["structure search with the learned potential PET-MAD and D3 (80 atoms): 178 s on 16 vCPUs (AMD EPYC).", "r²SCAN+rVV10 relaxation of a slab in our DFT code, 3 runs (40 to 80 atoms): 57 to 344 s each on 16 vCPUs (AMD EPYC, Intel Xeon).", "r²SCAN+rVV10 single point of a slab in our DFT code, 3 runs (40 to 80 atoms): 32 to 179 s each on 16 vCPUs (AMD EPYC, Intel Xeon)."]}